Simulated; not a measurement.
{"formula": "CuV(PO4)2", "space_group": "P2_1/m", "property": "phonon spectrum", "method": {"name": "harmonic phonons by finite displacements in r²SCAN", "program": "The DFT code for the forces and phonopy 4.13 for the interpolation, with our own scripts for the force constants and sums", "known_error": "In our tests of r²SCAN on magnetic insulators, mostly with a U, the highest optical frequency at Γ, without any longitudinal shift, was typically 1% from the measured one and at worst 35% (17 crystals), and the entropy, which lacks the spins' part, up to 22% too low (4)."}, "notes": ["The force constants are from frozen waves at 8 distinct wavevectors, on a superlattice that is at least 9 Å across.", "The LO–TO splitting is from Born charges and ε∞ found by perturbation theory with PBEsol+U, on the crystal as relaxed in PBEsol+U, with a U of 7 eV on Cu and 2.4 eV on V, so the longitudinal modes and the highest frequency are less sure than the rest.", "The optical frequencies at Γ are without the shift of the longitudinal modes.", "On a superlattice under 10 Å across the displacements may be off by 5% or more, since it has few of the long waves on which they rest.", "The sums over the modes are given whether or not the crystal survives to each temperature, and leave out anharmonicity, thermal expansion and the spins' part.", "An instability between the calculated wavevectors could be missed, as could a weak one to a uniform strain.", "The Debye temperature is that of a Debye spectrum with the same mean frequency, and can lie far from the usual one, which rests on the sound waves.", "The dispersion's lines are in the reciprocal axes of the conventional cell, and run from Γ up to the wave that doubles the primitive cell. A point with * is interpolated, which is least sure for the lowest branches, and can make a real mode imaginary. At ζ = 0 the longitudinal modes have their shift for that direction. On a superlattice under 10 Å across, a low mode with * can be off by half or more, as one was in our test of HfVGe.", "Wavevectors q are in the reciprocal axes of the conventional cell.", "The remaining notes are on the crystal's structure and ground state.", "r²SCAN binds monovalent Cu in oxides too weakly against divalent Cu and the metal, by about 0.1 eV for each Cu atom in our test against measurement. So it makes Cu₂O unstable against CuO and Cu, though the real one is stable.", "r²SCAN can choose the wrong magnetic order, or give one to a crystal that really has none."], "caution": "The crystal's structure or ground state is in some doubt; see the notes after the results.", "structure": {"cell": {"a": 4.779, "b": 5.818, "c": 9.715, "beta": 92.8}, "sites": [["Cu", "2e", 0.1052, 0.25, 0.2132], ["V", "2e", 0.4352, 0.25, 0.7179], ["P", "2e", 0.5929, 0.25, 0.4105], ["P", "2e", 0.8855, 0.25, 0.9031], ["O", "2e", 0.1924, 0.25, 0.8678], ["O", "2e", 0.2777, 0.25, 0.3897], ["O", "2e", 0.6775, 0.25, 0.5645], ["O", "2e", 0.857, 0.25, 0.0564], ["O", "4f", 0.2838, 0.5518, 0.1711], ["O", "4f", 0.2773, 0.5344, 0.6596]], "relaxed_in": "r²SCAN", "starting_structure": "a calculated one from the Materials Project"}, "values": {"has_imaginary_modes": false, "highest_frequency_cm-1": 1246, "optical_frequencies_at_gamma_cm-1": [68, 107, 110, 112, 112, 139, 147, 157, 160, 180, 192, 203, 211, 212, 223, 227, 258, 261, 278, 279, 284, 298, 309, 317, 322, 333, 343, 346, 350, 368, 376, 379, 382, 401, 409, 417, 434, 493, 502, 505, 510, 541, 548, 553, 573, 575, 585, 590, 596, 643, 647, 662, 682, 838, 844, 918, 926, 930, 931, 972, 982, 993, 1015, 1039, 1064, 1099, 1100, 1144, 1212], "highest_longitudinal_frequency_at_gamma_cm-1": 1244, "frequencies_at_zone_boundary_cm-1": {"q = (0, 0, 1/2)": [48, 50, 59, 64, 86, 98, 129, 131, 131, 133, 150, 160, 193, 200, 201, 208, 208, 219, 224, 258, 261, 261, 282, 289, 292, 294, 316, 325, 329, 347, 348, 367, 373, 380, 383, 388, 413, 416, 434, 437, 492, 501, 516, 520, 532, 554, 561, 566, 582, 585, 587, 599, 646, 647, 679, 686, 838, 844, 920, 924, 930, 935, 976, 983, 994, 1035, 1041, 1076, 1104, 1142, 1150, 1246], "q = (0, 1/2, 0)": [63, 63, 93, 93, 107, 107, 140, 140, 177, 177, 182, 182, 195, 195, 209, 209, 239, 239, 241, 241, 268, 268, 288, 288, 300, 300, 327, 327, 349, 349, 353, 353, 376, 376, 381, 381, 397, 397, 468, 468, 495, 495, 509, 509, 536, 536, 554, 554, 582, 582, 587, 587, 660, 660, 664, 664, 893, 893, 928, 928, 971, 971, 972, 972, 1002, 1002, 1054, 1054, 1097, 1097, 1163, 1163], "q = (1/2, 0, 1/2)": [67, 69, 94, 97, 99, 113, 116, 148, 158, 165, 186, 188, 201, 202, 205, 224, 224, 230, 243, 249, 252, 254, 256, 264, 281, 292, 299, 316, 324, 333, 344, 347, 353, 372, 377, 393, 394, 400, 426, 448, 513, 514, 519, 524, 541, 548, 557, 566, 573, 582, 586, 602, 658, 660, 669, 692, 840, 845, 914, 920, 922, 927, 971, 981, 994, 998, 1100, 1112, 1116, 1123, 1145, 1172], "q = (1/2, 0, 0)": [74, 77, 91, 98, 118, 123, 143, 154, 163, 164, 164, 181, 186, 202, 210, 217, 222, 225, 241, 247, 248, 253, 254, 255, 275, 283, 300, 325, 327, 329, 345, 347, 362, 375, 379, 392, 399, 419, 426, 448, 495, 508, 523, 529, 538, 546, 563, 571, 575, 575, 581, 606, 651, 662, 671, 695, 840, 845, 916, 919, 922, 925, 970, 981, 994, 999, 1090, 1105, 1127, 1135, 1148, 1165], "q = (0, 1/2, 1/2)": [75, 75, 89, 89, 124, 124, 135, 135, 169, 169, 189, 189, 199, 199, 208, 208, 228, 228, 239, 239, 266, 266, 277, 277, 297, 297, 333, 333, 351, 351, 359, 359, 378, 378, 382, 382, 396, 396, 465, 465, 494, 494, 524, 524, 536, 536, 548, 548, 573, 573, 592, 592, 657, 657, 667, 667, 893, 893, 937, 937, 946, 946, 975, 975, 1008, 1008, 1052, 1052, 1106, 1106, 1163, 1163], "q = (1/2, 1/2, 1/2)": [79, 79, 114, 114, 142, 142, 154, 154, 171, 171, 191, 191, 209, 209, 214, 214, 235, 235, 245, 245, 253, 253, 272, 272, 280, 280, 320, 320, 338, 338, 346, 346, 368, 368, 384, 384, 395, 395, 482, 482, 505, 505, 516, 516, 535, 535, 550, 550, 574, 574, 593, 593, 658, 658, 676, 676, 892, 892, 918, 918, 937, 937, 970, 970, 995, 995, 1097, 1097, 1114, 1114, 1153, 1153], "q = (1/2, 1/2, 0)": [80, 80, 118, 118, 154, 154, 164, 164, 174, 174, 189, 189, 201, 201, 207, 207, 230, 230, 240, 240, 248, 248, 278, 278, 280, 280, 311, 311, 338, 338, 351, 351, 364, 364, 385, 385, 408, 408, 479, 479, 501, 501, 525, 525, 534, 534, 550, 550, 575, 575, 586, 586, 658, 658, 676, 676, 891, 891, 918, 918, 938, 938, 970, 970, 996, 996, 1092, 1092, 1120, 1120, 1151, 1151]}, "dispersion_cm-1": {"(ζ, 0, 0)": {"ζ = 0": [0, 0, 0, 68, 107, 110, 112, 120, 139, 147, 157, 160, 180, 192, 203, 211, 212, 223, 227, 258, 261, 278, 279, 284, 303, 314, 317, 322, 333, 346, 350, 351, 368, 376, 379, 382, 401, 417, 424, 434, 493, 502, 510, 514, 546, 548, 553, 575, 584, 585, 590, 596, 647, 662, 676, 682, 838, 844, 918, 926, 930, 932, 972, 982, 993, 1039, 1040, 1079, 1100, 1144, 1152, 1212], "ζ = 1/4*": [46, 46, 75, 92, 98, 120, 133, 144, 145, 156, 165, 176, 178, 194, 204, 211, 221, 225, 225, 252, 255, 258, 269, 276, 294, 299, 308, 321, 326, 342, 349, 353, 364, 373, 380, 389, 404, 418, 421, 441, 494, 508, 516, 518, 543, 547, 559, 574, 577, 582, 583, 598, 646, 667, 669, 693, 839, 844, 917, 923, 925, 929, 971, 980, 994, 1010, 1074, 1094, 1110, 1140, 1150, 1190], "ζ = 1/2": [74, 77, 91, 98, 118, 123, 143, 154, 163, 164, 164, 181, 186, 202, 210, 217, 222, 225, 241, 247, 248, 253, 254, 255, 275, 283, 300, 325, 327, 329, 345, 347, 362, 375, 379, 392, 399, 419, 426, 448, 495, 508, 523, 529, 538, 546, 563, 571, 575, 575, 581, 606, 651, 662, 671, 695, 840, 845, 916, 919, 922, 925, 970, 981, 994, 999, 1090, 1105, 1127, 1135, 1148, 1165]}, "(0, ζ, 0)": {"ζ = 0": [0, 0, 0, 68, 107, 110, 112, 113, 139, 147, 157, 160, 181, 192, 203, 211, 212, 227, 234, 259, 261, 278, 280, 284, 298, 309, 322, 326, 343, 346, 350, 366, 368, 375, 382, 401, 401, 409, 417, 452, 493, 502, 505, 525, 541, 553, 573, 574, 575, 585, 590, 596, 643, 647, 662, 682, 844, 905, 926, 930, 931, 972, 982, 993, 1005, 1015, 1039, 1064, 1099, 1100, 1144, 1212], "ζ = 1/4*": [35, 54, 63, 81, 106, 123, 131, 142, 156, 160, 171, 174, 181, 187, 209, 214, 215, 229, 230, 257, 266, 270, 285, 293, 298, 305, 318, 320, 340, 353, 354, 363, 368, 378, 383, 393, 397, 403, 445, 461, 494, 498, 504, 524, 529, 552, 558, 569, 578, 579, 588, 595, 650, 655, 662, 675, 860, 916, 921, 925, 946, 972, 977, 993, 997, 1011, 1046, 1061, 1098, 1099, 1148, 1193], "ζ = 1/2": [63, 63, 93, 93, 107, 107, 140, 140, 177, 177, 182, 182, 195, 195, 209, 209, 239, 239, 241, 241, 268, 268, 288, 288, 300, 300, 327, 327, 349, 349, 353, 353, 376, 376, 381, 381, 397, 397, 468, 468, 495, 495, 509, 509, 536, 536, 554, 554, 582, 582, 587, 587, 660, 660, 664, 664, 893, 893, 928, 928, 971, 971, 972, 972, 1002, 1002, 1054, 1054, 1097, 1097, 1163, 1163]}, "(0, 0, ζ)": {"ζ = 0": [0, 0, 0, 68, 107, 110, 112, 112, 139, 147, 158, 160, 180, 192, 203, 211, 212, 223, 227, 258, 261, 278, 279, 284, 299, 310, 317, 322, 333, 343, 346, 350, 368, 379, 382, 401, 409, 417, 433, 434, 493, 502, 510, 510, 548, 553, 557, 573, 575, 585, 590, 596, 644, 647, 682, 683, 838, 844, 918, 926, 930, 936, 977, 982, 993, 1037, 1039, 1079, 1100, 1144, 1152, 1244], "ζ = 1/4*": [27, 31, 48, 69, 89, 103, 116, 124, 138, 147, 153, 162, 186, 192, 203, 207, 216, 220, 223, 258, 261, 272, 280, 282, 295, 305, 316, 323, 331, 344, 346, 363, 368, 379, 382, 395, 415, 415, 433, 436, 492, 501, 513, 514, 539, 556, 558, 567, 581, 585, 587, 598, 645, 647, 680, 685, 838, 844, 919, 925, 930, 936, 976, 982, 994, 1036, 1040, 1077, 1102, 1143, 1151, 1245], "ζ = 1/2": [48, 50, 59, 64, 86, 98, 129, 131, 131, 133, 150, 160, 193, 200, 201, 208, 208, 219, 224, 258, 261, 261, 282, 289, 292, 294, 316, 325, 329, 347, 348, 367, 373, 380, 383, 388, 413, 416, 434, 437, 492, 501, 516, 520, 532, 554, 561, 566, 582, 585, 587, 599, 646, 647, 679, 686, 838, 844, 920, 924, 930, 935, 976, 983, 994, 1035, 1041, 1076, 1104, 1142, 1150, 1246]}}, "density_of_states": {"bin_width_cm-1": 100, "percent_of_modes": [5, 14, 17, 16, 6, 15, 6, 0, 2, 10, 4, 6, 0]}, "mean_frequency_cm-1": 493, "mean_frequency_by_element_cm-1": {"Cu": 192, "V": 325, "P": 621, "O": 520}, "debye_temperature_of_the_mean_frequency_K": 947, "widest_gap_cm-1": 139, "branch_groups": [{"branches": 40, "range_cm-1": [0, 482], "kinetic_energy_percent": {"O": 62, "Cu": 14, "V": 13, "P": 11}}, {"branches": 12, "range_cm-1": [490, 606], "kinetic_energy_percent": {"O": 76, "P": 17}}, {"branches": 4, "range_cm-1": [643, 699], "kinetic_energy_percent": {"O": 72, "P": 21}}, {"branches": 16, "range_cm-1": [838, 1246], "kinetic_energy_percent": {"O": 70, "P": 29}}], "zero_point_energy_meV_per_atom": 91.8, "vibrational_free_energy_meV_per_atom": {"50 K": 92, "100 K": 91, "200 K": 84, "298 K": 71, "600 K": 1, "1000 K": -143}, "vibrational_entropy_J_per_K_mol_atoms": {"50 K": 0.8, "100 K": 3.4, "200 K": 9.6, "298 K": 15.2, "600 K": 28.6, "1000 K": 40.2}, "isochoric_heat_capacity_J_per_K_mol_atoms": {"50 K": 1.9, "100 K": 5.9, "200 K": 12.2, "298 K": 16.1, "600 K": 21.6, "1000 K": 23.6}, "isochoric_specific_heat_at_298_K_J_per_g_K": 0.636, "mean_on_site_force_constant_N_per_m": {"Cu": 207, "V": 396, "P": 937, "O": 345}, "rms_displacement_along_one_axis_at_298_K_Å": {"Cu": 0.095, "V": 0.07, "P": 0.071, "O": 0.089}, "rms_displacement_along_one_axis_at_0_K_Å": {"Cu": 0.045, "V": 0.038, "P": 0.04, "O": 0.056}, "rms_displacement_by_axis_at_298_K_Å": {"Cu": {"a": 0.114, "b": 0.077, "c": 0.092}, "V": {"a": 0.075, "b": 0.063, "c": 0.072}, "P": {"a": 0.079, "b": 0.068, "c": 0.066}, "O": {"a": 0.092, "b": 0.09, "c": 0.087}}}, "ground_state": {"method": "r²SCAN", "program": "dft", "energy_above_hull_meV_per_atom": 35, "magnetic_order": "antiferromagnetic", "kind_of_order_is_decided_in_this_method": false}, "notes_on_the_results": {"notes": ["The zone's boundary is listed only where a wave doubles the cell. The softest mode there has 40% of its kinetic energy on O, 27% on Cu, 17% on P and 16% on V, and moves the atoms mostly along a. O moves furthest.", "The forces are those of its calculated antiferromagnetic order at 0 K.", "The remaining notes are on the crystal's structure and ground state.", "The magnetic order is undecided, since the lowest states are too close to rank with confidence.", "Without a U, the gap in r²SCAN of a compound with moments on an open d shell can be several times too narrow."]}, "run_times": {"this_property": ["r²SCAN single point, 183 runs (spin-polarised): from 62 s (48 atoms, 120 k-points) to 5.1 min (96 atoms, 60 k-points) on 16 vCPUs, summing to 8.2 h.", "PBEsol+U single point, 3 runs (48 atoms, spin-polarised): from 9 s (16 k-points) to 26 s (84 k-points) on 16 vCPUs (AMD EPYC), summing to 45 s.", "PBEsol+U search for the lowest filling of the orbitals (48 atoms, 9 k-points, spin-polarised, light settings): 2.7 min on 4 vCPUs (AMD EPYC).", "PBEsol+U relaxation (48 atoms, 16 k-points, spin-polarised, 8 steps): 25 s on 16 vCPUs (AMD EPYC).", "PBEsol+U single point with band energies, 3 runs (48 atoms, 84 k-points, spin-polarised): from 33 s (bands at 38 k-points) to 45 s (bands at 73 k-points) on 16 vCPUs, summing to 1.9 min.", "PBEsol+U DFPT permittivity and Born charges with their ground state (48 atoms, 40 k-points, further k-points of its own for the field's response, spin-polarised): 2.3 min on 16 vCPUs (AMD EPYC).", "phonopy, phonon spectrum and thermal properties from given force constants (24 atoms): 6 s on 4 vCPUs (AMD EPYC).", "phonopy, phonon density of states from given force constants (24 atoms): 3 s on 4 vCPUs (AMD EPYC).", "phonopy, phonon dispersion from given force constants (24 atoms): 2 s on 4 vCPUs (AMD EPYC).", "Together these used 132 vCPU-hours."]}}